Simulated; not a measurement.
{"formula": "LaCo2GeP", "space_group": "I4mm", "property": "phonon-limited electrical resistivity", "method": {"name": "Harmonic phonons and their coupling to each spin's electrons by linear response in PBEsol, without spin–orbit coupling, and then the Boltzmann equation with the spins held in the ground state's order, whose result our own script scales to the converged plasma energies", "program": "dft", "known_error": "It leaves out magnons and disorder of the spins, and in our tests it gave 0.24 to 0.79 times the measured resistivities of seven magnets that are ordered at 300 K, and Fe's current a polarisation of 21%, against 77% measured in a film (arXiv:2412.20531)."}, "notes": ["The mesh of phonons stands for a supercell 11 Å wide.", "The resistivity that is given without an axis is the inverse of the conductivity's mean over directions, any mean free path is a mean too, and each plasma energy a root mean square.", "Magnons and disorder of the spins are left out. They add to the resistivity and mix the two spins' currents, the more so the nearer the ordering temperature is, which isn't calculated here.", "A magnet's phonons are interpolated plainly, with no correction from the mesh for the Fermi surface, which can put λ a fifth or more off.", "These numbers are for spins that are held in order, which can itself make directions differ. If the real crystal orders only below 300 K, or not at all, then at 300 K its current isn't polarised, and any disordered moments may scatter more than the phonons do.", "It's in PBEsol since we don't run r²SCAN's linear response on magnets.", "The remaining notes are on the crystal's structure and ground state.", "r²SCAN can give a metal moments that are too large, or that the real one lacks, and can choose the wrong order."], "caution": "Some of these results are doubtful; see the notes after them.", "values": {"resistivity_300K_microohm_cm": 27, "resistivity_by_axis_300K_microohm_cm": {"a": 45, "c": 15}, "current_weighted_mean_free_path_300K_nm": 6.0, "currents_spin_polarisation_towards_the_majority_percent": -14, "largest_size_of_that_polarisation_along_any_direction_percent": 20, "carriers_by_spin": {"majority": {"plasma_energy_eV": 2.8, "states_at_fermi_level_per_eV_per_atom": 0.34, "electron_phonon_coupling_lambda": 0.46, "transport_electron_phonon_coupling": 0.45}, "minority": {"plasma_energy_eV": 2.5, "states_at_fermi_level_per_eV_per_atom": 0.24, "electron_phonon_coupling_lambda": 0.27, "transport_electron_phonon_coupling": 0.27}}}, "structure": {"cell": {"a": 4.034, "c": 10.037}, "sites": [["La", "2a", 0, 0, 0], ["Co", "4b", 0, 0.5, 0.2392], ["Ge", "2a", 0, 0, 0.3585], ["P", "2a", 0, 0, 0.6433]], "relaxed_in": "r²SCAN", "starting_structure": "a calculated one from the Open Quantum Materials Database"}, "ground_state": {"method": "r²SCAN", "program": "dft", "energy_above_hull_meV_per_atom": 0, "magnetic_order": "ferromagnetic"}, "notes_on_the_results": {"notes": ["The values aren't for the structure given, but for the one to which it relaxes again in PBEsol, where its volume is 3.7% smaller. The moments within its atoms' spheres are 34% below the ground state's, and its net moment is 1.25 μB per formula unit, against the ground state's 1.74.", "The current is shared between the spins by Ziman's formula, as if only phonons scattered, and no collision flipped a spin. Its polarisation is then −14% in the mean over directions, and runs from −20% to −4% with the direction.", "Any mean free path isn't scaled to the converged plasma energies, and its convergence wasn't checked. With an eighth of the points on the mesh for the Fermi surface, the resistivity differs by up to 2%. For any spin that carries much of the current, the full mesh's density of states is within 3% of the converged one. The phonons' own mesh wasn't refined. At q = (0.5, 0, 0.5) in the reciprocal axes of the cell that is given, where a distortion would double the primitive cell, the phonons are merely interpolated, so an instability there could be missed."]}, "run_times": {"this_property": ["PBEsol single point, 2 runs (5 atoms, spin-polarised): 11 s (128 k-points) and 27 s (1,125 k-points) on 4 vCPUs (Intel Xeon).", "PBEsol relaxation (5 atoms, 512 k-points, spin-polarised, 6 steps): 22 s on 4 vCPUs (Intel Xeon).", "PBEsol DFPT electron–phonon coupling with its ground state and Boltzmann resistivity (5 atoms, 432 k-points, 16-point q-mesh, 8,192-point fine k- and q-mesh, spin-polarised): 14 min on 60 vCPUs (Intel Xeon).", "Together these used 14 vCPU-hours."]}}